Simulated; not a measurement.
{"material": "ScCu on AlSb(001)", "family": "metallic compounds on III–V and II–VI semiconductors", "design": {"semiconductor": "AlSb", "face": "(001)", "contact": "ScCu"}, "name": "ScCu on AlSb(001)", "semiconductor": "AlSb", "semiconductor_face": "(001)", "contact": "ScCu", "contact_structure": "relaxed from COD 1523972", "contact_space_group": "Pm-3m", "spin": "none, so any magnetic order is left out", "terminating_element": null, "segregated_element": null, "method": "Periodic cells of alternating semiconductor and contact, each with two interfaces and its own orientation of the contact, which takes the strain. The learned potential PET-MAD chose each cell's endings and arrangement. Our DFT code then relaxed all but the semiconductor's middle in r²SCAN (PAW, 480 eV). A barrier joins r²SCAN's Fermi level to the bulk's HSE06 band edges through the electrostatic potential in that middle, with spin–orbit coupling in the valence edge. It and the interface energy are means of the cell's two interfaces. The interface energy is against the bulk semiconductor and the strained contact, whose strain energy is the learned potential's, at the chemical potentials given, which are in the middle of any range that is left free, and against the pure element for any added atoms. That with no reservoir has each cell at the potentials that favour it least, of those that the two crystals allow. A relaxation has settled once its forces are under 0.12 eV/Å and the next step promises under 0.03 eV, or once they are under 0.35 eV/Å and two steps have gained under 0.03 eV.", "check_against_measurements": {"summary": "This method failed its comparison with measurements on such contacts. Against 47 published barriers of cleanly laid contacts on III–V crystals, nearly all pure metals and two on an antimony-covered face, it was 0.30 eV off (root mean square), and 0.19 eV too low on average. The difference between two contacts on one crystal was 0.22 eV off, which is worse than the 0.17 eV of predicting none, though the difference between two semiconductors under one metal did beat that. These compounds, the ordered alloys and interface energies are unchecked. So these values are this method's, and aren't known to be a real contact's.", "properties": {}}, "notes": ["every interface is clean and at 0 K; the search lets the outer 3 to 4 Å of each crystal mix, which for a reactive metal can take up most or all of the contact, as that may be only 11 Å thick", "the search is short and can miss the lowest arrangement, and the barriers have no image lowering or band bending", "the k-mesh is shifted to leave out the zone's centre, so states at a band's very edge aren't sampled; a negative barrier means that the Fermi level lies in the band, and its size is rough", "VASP supplied the band edges' small steps from the k-mesh to the true extrema, and the spin–orbit shift"], "caution": "Some of these results are doubtful; see the notes after them.", "electron_barrier_eV": 0.49, "hole_barrier_eV": 1.08, "hse06_band_gap_eV": 1.57, "interface_energy_J_per_m2": -0.44, "interface_energy_with_no_reservoir_J_per_m2": 0.03, "values_are": "means over the cells", "cells_without_a_result": 0, "barrier_standard_error_eV": 0.19, "barrier_standard_error_is": "from the difference between a cell's two interfaces", "chemical_potentials_against_the_elements_eV": {"Al": -0.27, "Sb": -0.27, "Sc": -0.29, "Cu": -0.29}, "cells": [{"contact_face": "(110)", "contact_strains_percent": [1.3, -4.5], "area_angstrom2": 57.3, "formula": "Al22Cu19Sb27Sc26", "electron_barrier_eV": 0.52, "hole_barrier_eV": 1.05, "interface_energy_J_per_m2": -0.54, "rough_electron_barriers_at_the_semiconductors_upper_and_lower_faces_from_the_field_in_its_middle_eV": [0.83, 0.22], "k_mesh": [4, 4, 1], "largest_force_eV_per_angstrom": 0.055, "relaxation_settled": true, "thickest_mixed_layer_angstrom": 3.8, "contact_atoms": 45, "contact_atoms_over_3.6_angstrom_from_the_semiconductors": 19, "structure_from_the_learned_potential": {"lattice_angstrom": [[4.37, 4.37, 0.0], [-8.74, 4.37, 0.0], [-5.326, 0.548, 38.334]], "species": ["Cu", "Cu", "Sc", "Cu", "Cu", "Sc", "Sc", "Sc", "Cu", "Cu", "Sb", "Sc", "Sb", "Sb", "Sc", "Al", "Sc", "Sc", "Sb", "Sb", "Sb", "Al", "Al", "Al", "Sb", "Sb", "Sb", "Al", "Al", "Al", "Sb", "Sb", "Sb", "Al", "Al", "Al", "Sb", "Sb", "Sb", "Al", "Al", "Al", "Sb", "Sb", "Sb", "Al", "Al", "Al", "Sb", "Sb", "Sb", "Al", "Al", "Al", "Sb", "Sb", "Sb", "Al", "Sc", "Sc", "Sc", "Sc", "Al", "Sb", "Sb", "Sb", "Sc", "Al", "Sc", "Cu", "Sc", "Sc", "Sc", "Cu", "Sc", "Cu", "Cu", "Cu", "Sc", "Sc", "Sc", "Sc", "Cu", "Cu", "Cu", "Cu", "Sc", "Sc", "Sc", "Sc", "Cu", "Cu", "Cu", "Cu"], "cartesian_positions_angstrom": [[-6.501, 4.372, -16.128], [1.116, 5.389, -16.228], [1.603, 2.689, -15.634], [-4.529, 6.283, -16.195], [-1.281, 3.102, -15.83], [-3.934, 3.71, -15.507], [-1.767, 6.012, -15.566], [-0.363, 0.215, -15.546], [0.068, 4.442, -14.182], [2.331, 3.573, -12.972], [-4.226, 6.492, -13.556], [-6.519, 4.456, -13.207], [-4.648, 2.294, -12.786], [0.05, 2.095, -13.107], [-2.276, 4.263, -12.772], [1.961, 5.902, -14.053], [-4.414, 6.525, -10.607], [0.023, 2.263, -10.274], [-6.636, 4.38, -10.19], [2.284, 4.393, -10.304], [-2.189, 4.442, -9.979], [-4.425, 4.242, -8.546], [0.087, 4.553, -8.546], [-8.774, 4.314, -8.429], [-4.376, 6.46, -6.978], [0.0, 2.245, -7.012], [-4.364, 2.202, -6.901], [-2.185, 2.185, -5.408], [-2.185, 6.555, -5.408], [2.185, 2.185, -5.408], [-2.185, 4.37, -3.863], [-6.555, 4.37, -3.863], [2.185, 4.37, -3.863], [-8.74, 4.37, -2.318], [0.0, 4.37, -2.318], [-4.37, 4.37, -2.318], [0.0, 2.185, -0.772], [-4.37, 2.185, -0.772], [-4.37, 6.555, -0.772], [-2.185, 6.555, 0.772], [-6.555, 6.555, 0.772], [-2.185, 2.185, 0.772], [-6.555, 4.37, 2.318], [2.185, 4.37, 2.318], [-2.185, 4.37, 2.318], [0.0, 4.37, 3.863], [-4.37, 4.37, 3.863], [0.0, 0.0, 3.863], [-4.37, 2.185, 5.408], [-4.37, 6.555, 5.408], [0.0, 2.185, 5.408], [-6.564, 6.574, 6.872], [-2.181, 2.257, 6.979], [-2.18, 6.5, 6.955], [-6.406, 4.416, 8.378], [-2.311, 4.418, 8.669], [1.948, 4.315, 8.534], [-4.107, 8.562, 10.017], [-1.658, 2.066, 10.221], [-4.642, 3.89, 10.591], [2.078, 2.312, 10.664], [-0.275, 5.06, 10.852], [-2.89, 6.383, 11.111], [-4.975, 5.796, 12.895], [-0.203, 2.727, 12.598], [2.056, 4.838, 12.708], [-8.058, 4.27, 12.933], [-1.167, 6.703, 13.163], [-2.882, 3.66, 13.202], [1.573, 2.114, 14.374], [0.029, 4.299, 15.062], [-5.397, 4.64, 15.464], [-1.482, 1.511, 15.306], [-4.408, 2.313, 15.741], [-2.936, 6.496, 15.367], [0.796, 0.318, 15.796], [3.229, 3.186, 15.739], [-2.558, 3.942, 15.923], [-1.331, 5.316, 17.939], [3.997, 4.195, 18.087], [-3.763, 3.292, 18.133], [1.648, 2.191, 17.593], [-1.068, 2.649, 17.672], [-4.234, 5.926, 17.673], [1.386, 5.013, 17.419], [-6.491, 3.614, 17.682], [-3.032, 6.889, 20.116], [-2.107, 1.496, 19.976], [-5.547, 4.895, 20.144], [0.204, 3.584, 20.081], [-2.548, 4.229, 20.472], [2.955, 3.206, 20.511], [-0.389, 6.372, 20.511], [0.518, 0.872, 20.57]]}, "structure_relaxed_in_r2scan": {"lattice_angstrom": [[4.37, 4.37, 0.0], [-8.74, 4.37, 0.0], [-5.286, 0.493, 38.322]], "species": ["Cu", "Cu", "Sc", "Cu", "Cu", "Sc", "Sc", "Sc", "Cu", "Cu", "Sb", "Sc", "Sb", "Sb", "Sc", "Al", "Sc", "Sc", "Sb", "Sb", "Sb", "Al", "Al", "Al", "Sb", "Sb", "Sb", "Al", "Al", "Al", "Sb", "Sb", "Sb", "Al", "Al", "Al", "Sb", "Sb", "Sb", "Al", "Al", "Al", "Sb", "Sb", "Sb", "Al", "Al", "Al", "Sb", "Sb", "Sb", "Al", "Al", "Al", "Sb", "Sb", "Sb", "Al", "Sc", "Sc", "Sc", "Sc", "Al", "Sb", "Sb", "Sb", "Sc", "Al", "Sc", "Cu", "Sc", "Sc", "Sc", "Cu", "Sc", "Cu", "Cu", "Cu", "Sc", "Sc", "Sc", "Sc", "Cu", "Cu", "Cu", "Cu", "Sc", "Sc", "Sc", "Sc", "Cu", "Cu", "Cu", "Cu"], "cartesian_positions_angstrom": [[-6.5, 4.373, -16.093], [1.098, 5.403, -16.221], [1.588, 2.692, -15.627], [-4.561, 6.299, -16.2], [-1.305, 3.131, -15.776], [-3.965, 3.721, -15.481], [-1.789, 6.013, -15.547], [-0.339, 0.214, -15.523], [0.1, 4.432, -14.155], [2.354, 3.622, -12.977], [-4.234, 6.466, -13.565], [-6.51, 4.434, -13.166], [-4.639, 2.279, -12.765], [0.066, 2.07, -13.082], [-2.264, 4.245, -12.789], [1.971, 5.91, -14.061], [-4.386, 6.532, -10.608], [0.044, 2.276, -10.279], [-6.635, 4.387, -10.177], [2.307, 4.413, -10.305], [-2.205, 4.424, -9.978], [-4.432, 4.244, -8.541], [0.085, 4.541, -8.553], [-8.775, 4.327, -8.437], [-4.374, 6.478, -6.973], [-0.002, 2.237, -6.984], [-4.365, 2.193, -6.894], [-2.185, 2.185, -5.408], [-2.185, 6.555, -5.408], [2.185, 2.185, -5.408], [-2.185, 4.37, -3.863], [-6.555, 4.37, -3.863], [2.185, 4.37, -3.863], [-8.74, 4.37, -2.318], [0.0, 4.37, -2.318], [-4.37, 4.37, -2.318], [0.0, 2.185, -0.772], [-4.37, 2.185, -0.772], [-4.37, 6.555, -0.772], [-2.185, 6.555, 0.772], [-6.555, 6.555, 0.772], [-2.185, 2.185, 0.772], [-6.555, 4.37, 2.318], [2.185, 4.37, 2.318], [-2.185, 4.37, 2.318], [0.0, 4.37, 3.863], [-4.37, 4.37, 3.863], [0.0, 0.0, 3.863], [-4.37, 2.185, 5.408], [-4.37, 6.555, 5.408], [0.0, 2.185, 5.408], [-6.562, 6.574, 6.901], [-2.188, 2.261, 6.984], [-2.177, 6.509, 6.959], [-6.403, 4.406, 8.389], [-2.31, 4.436, 8.658], [1.941, 4.331, 8.527], [-4.103, 8.55, 10.02], [-1.633, 2.094, 10.179], [-4.583, 3.901, 10.586], [2.078, 2.312, 10.694], [-0.246, 5.104, 10.818], [-2.861, 6.406, 11.186], [-5.02, 5.78, 12.895], [-0.213, 2.75, 12.577], [2.065, 4.845, 12.711], [-8.085, 4.261, 12.968], [-1.13, 6.749, 13.191], [-2.881, 3.715, 13.198], [1.552, 2.113, 14.384], [-0.005, 4.273, 15.085], [-5.373, 4.653, 15.483], [-1.538, 1.496, 15.344], [-4.425, 2.295, 15.753], [-2.94, 6.529, 15.355], [0.779, 0.314, 15.769], [3.239, 3.195, 15.724], [-2.588, 3.94, 15.905], [-1.369, 5.301, 17.937], [3.994, 4.169, 18.103], [-3.802, 3.292, 18.143], [1.632, 2.168, 17.56], [-1.098, 2.621, 17.678], [-4.22, 5.936, 17.647], [1.358, 5.017, 17.412], [-6.51, 3.607, 17.647], [-3.008, 6.875, 20.131], [-2.133, 1.473, 19.972], [-5.546, 4.911, 20.136], [0.218, 3.551, 20.083], [-2.531, 4.21, 20.513], [2.979, 3.218, 20.557], [-0.39, 6.346, 20.568], [0.505, 0.818, 20.63]]}}, {"contact_face": "(100)", "contact_strains_percent": [-4.5, -4.5], "area_angstrom2": 38.2, "formula": "Al16Cu16Sb18Sc22", "electron_barrier_eV": 0.45, "hole_barrier_eV": 1.12, "interface_energy_J_per_m2": -0.35, "rough_electron_barriers_at_the_semiconductors_upper_and_lower_faces_from_the_field_in_its_middle_eV": [0.22, 0.69], "k_mesh": [4, 4, 1], "largest_force_eV_per_angstrom": 0.099, "relaxation_settled": true, "thickest_mixed_layer_angstrom": 2.3, "contact_atoms": 38, "contact_atoms_over_3.6_angstrom_from_the_semiconductors": 22, "structure_from_the_learned_potential": {"lattice_angstrom": [[4.37, 4.37, 0.0], [-4.37, 4.37, 0.0], [1.675, -2.182, 41.977]], "species": ["Cu", "Cu", "Cu", "Cu", "Sc", "Sc", "Sc", "Sc", "Sb", "Sb", "Sc", "Sc", "Al", "Al", "Sb", "Sb", "Al", "Al", "Sb", "Sb", "Al", "Al", "Sb", "Sb", "Al", "Al", "Sb", "Sb", "Al", "Al", "Sb", "Sb", "Al", "Al", "Sb", "Sb", "Al", "Al", "Sb", "Sb", "Sc", "Sc", "Al", "Al", "Sc", "Sc", "Sb", "Sb", "Cu", "Cu", "Cu", "Cu", "Sc", "Sc", "Sc", "Sc", "Cu", "Cu", "Cu", "Cu", "Sc", "Sc", "Sc", "Sc", "Cu", "Cu", "Cu", "Cu", "Sc", "Sc", "Sc", "Sc"], "cartesian_positions_angstrom": [[-1.674, 2.192, -17.289], [-1.678, 6.542, -17.289], [0.52, 4.37, -17.257], [-3.83, 4.374, -17.257], [0.513, 6.554, -15.606], [0.513, 2.184, -15.604], [2.712, 4.367, -15.525], [-1.658, 4.366, -15.52], [-1.68, 6.554, -13.516], [-1.681, 2.181, -13.516], [0.506, 4.367, -12.739], [-3.865, 4.366, -12.739], [-0.583, 2.178, -10.823], [-0.583, 6.549, -10.823], [2.179, 4.364, -10.17], [-2.191, 4.364, -10.171], [-4.356, 4.37, -8.502], [0.014, 4.37, -8.502], [0.002, 2.185, -6.963], [0.002, 6.555, -6.962], [-2.185, 2.185, -5.408], [2.185, 2.185, -5.408], [-2.185, 4.37, -3.863], [2.185, 4.37, -3.863], [0.0, 0.0, -2.318], [0.0, 4.37, -2.318], [0.0, 2.185, -0.772], [0.0, 6.555, -0.772], [2.185, 6.555, 0.772], [2.185, 2.185, 0.772], [-2.185, 4.37, 2.318], [2.185, 4.37, 2.318], [0.0, 0.0, 3.863], [0.0, 4.37, 3.863], [0.0, 2.185, 5.408], [0.0, 6.555, 5.408], [-2.186, 2.189, 6.912], [2.184, 2.187, 6.912], [2.201, 4.372, 8.489], [-2.169, 4.372, 8.49], [-2.167, 2.187, 10.422], [-2.167, 6.558, 10.423], [-4.353, 4.372, 10.443], [0.018, 4.372, 10.443], [0.014, 2.185, 12.708], [0.014, 6.555, 12.707], [-2.173, 4.372, 12.67], [2.197, 4.372, 12.679], [-0.002, 4.37, 14.467], [-4.343, 4.369, 14.467], [-2.172, 6.546, 14.512], [-2.173, 2.21, 14.512], [0.014, 6.558, 16.335], [2.198, 4.374, 16.011], [-2.172, 4.374, 16.039], [0.014, 2.188, 16.332], [-4.376, 4.377, 17.917], [-2.168, 2.174, 17.918], [-2.175, 6.573, 17.918], [0.023, 4.37, 17.917], [0.013, 6.557, 19.684], [2.196, 4.372, 19.516], [-2.175, 4.372, 19.496], [0.013, 2.186, 19.694], [-4.361, 4.362, 21.325], [-2.181, 2.192, 21.314], [-2.161, 6.556, 21.314], [0.003, 4.382, 21.325], [0.015, 6.556, 23.093], [2.193, 4.372, 22.962], [-2.177, 4.372, 22.961], [0.015, 2.186, 23.072]]}, "structure_relaxed_in_r2scan": {"lattice_angstrom": [[4.37, 4.37, 0.0], [-4.37, 4.37, 0.0], [1.591, -2.179, 41.801]], "species": ["Cu", "Cu", "Cu", "Cu", "Sc", "Sc", "Sc", "Sc", "Sb", "Sb", "Sc", "Sc", "Al", "Al", "Sb", "Sb", "Al", "Al", "Sb", "Sb", "Al", "Al", "Sb", "Sb", "Al", "Al", "Sb", "Sb", "Al", "Al", "Sb", "Sb", "Al", "Al", "Sb", "Sb", "Al", "Al", "Sb", "Sb", "Sc", "Sc", "Al", "Al", "Sc", "Sc", "Sb", "Sb", "Cu", "Cu", "Cu", "Cu", "Sc", "Sc", "Sc", "Sc", "Cu", "Cu", "Cu", "Cu", "Sc", "Sc", "Sc", "Sc", "Cu", "Cu", "Cu", "Cu", "Sc", "Sc", "Sc", "Sc"], "cartesian_positions_angstrom": [[-1.695, 2.202, -17.235], [-1.436, 6.532, -17.233], [0.587, 4.493, -17.192], [-3.739, 4.242, -17.191], [0.622, 6.551, -15.501], [0.62, 2.182, -15.564], [2.807, 4.366, -15.546], [-1.564, 4.368, -15.524], [-1.573, 6.557, -13.414], [-1.545, 2.177, -13.416], [0.638, 4.357, -12.726], [-3.734, 4.376, -12.724], [-0.514, 2.183, -10.618], [-0.521, 6.555, -10.62], [2.069, 4.372, -10.143], [-2.295, 4.366, -10.144], [-4.443, 4.368, -8.547], [-0.073, 4.372, -8.54], [-0.014, 2.184, -6.964], [-0.013, 6.557, -6.961], [-2.185, 2.185, -5.408], [2.185, 2.185, -5.408], [-2.185, 4.37, -3.863], [2.185, 4.37, -3.863], [0.0, 0.0, -2.318], [0.0, 4.37, -2.318], [0.0, 2.185, -0.772], [0.0, 6.555, -0.772], [2.185, 6.555, 0.772], [2.185, 2.185, 0.772], [-2.185, 4.37, 2.318], [2.185, 4.37, 2.318], [0.0, 0.0, 3.863], [0.0, 4.37, 3.863], [0.0, 2.185, 5.408], [0.0, 6.555, 5.408], [-2.185, 2.191, 6.935], [2.185, 2.183, 6.935], [2.193, 4.372, 8.477], [-2.177, 4.372, 8.481], [-2.177, 2.18, 10.462], [-2.178, 6.565, 10.462], [-4.368, 4.372, 10.506], [0.016, 4.373, 10.506], [0.009, 2.188, 12.738], [0.01, 6.558, 12.736], [-2.174, 4.373, 12.66], [2.195, 4.373, 12.764], [-0.166, 4.375, 14.492], [-4.179, 4.372, 14.494], [-2.175, 6.364, 14.534], [-2.177, 2.383, 14.535], [0.01, 6.559, 16.288], [2.196, 4.374, 15.855], [-2.173, 4.374, 16.245], [0.011, 2.189, 16.289], [-4.634, 4.375, 17.871], [-2.17, 1.937, 17.898], [-2.173, 6.809, 17.899], [0.279, 4.373, 17.873], [0.012, 6.56, 19.551], [2.198, 4.374, 19.746], [-2.171, 4.373, 19.333], [0.012, 2.187, 19.558], [-4.135, 4.364, 21.272], [-2.174, 2.394, 21.248], [-2.159, 6.352, 21.248], [-0.205, 4.383, 21.265], [0.022, 6.558, 22.94], [2.208, 4.374, 22.828], [-2.161, 4.373, 23.142], [0.022, 2.19, 22.917]]}}], "notes_on_the_results": {"notes": ["in cells 1 and 2 the two interfaces together are rich in the semiconductor's anions, as the search could choose among a face's endings and add atoms; a real contact with fewer to draw on could have another barrier", "in all of its cells the two crystals have mixed, so the interface isn't abrupt: the barrier there is that of the mixed layer found, and not of the contact's own crystal and face, and the interface energy includes the heat of that reaction, as far as this thin cell and short search let it go", "the search could add or remove atoms at the chemical potentials given, as if from a reservoir, and the interface energy includes what that gained; had the two crystals been their only source, with pure elements left over, the same cells would give 0.03 J/m², or less if those elements reacted in turn"]}, "run_times": ["structure search with the learned potential PET-MAD, 3 runs (72 to 168 atoms): 384 to 1,849 s each on 16 vCPUs (AMD EPYC).", "r²SCAN relaxation in our DFT code, 2 runs (72 to 94 atoms): 96 to 100 s each on 16 vCPUs (AMD EPYC).", "r²SCAN single point in our DFT code (94 atoms): 549 s on 16 vCPUs (Intel Xeon).", "r²SCAN single point in our DFT code (72 atoms): 59 s on 16 vCPUs (AMD EPYC)."]}